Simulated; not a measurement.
{"molecule": "La(SH)3", "what": "The cross section and rate for the ionisation of tris(sulfanyl)lanthanum by electrons, with its polarisability, in the gas", "formula": "H3LaS3", "ligands": {"SH": "sulfanyl"}, "about": "Each species is calculated as one molecule in vacuum, in its lowest form found. Molecules are chosen to fill series, and some have never been made.", "series": ["The ions of M(SH)3, in the gas", "The ions of LaX3, in the gas", "The ions of LaCp₃₋ₙ(SH)ₙ, in the gas", "The ions of LaCl₃₋ₙ(SH)ₙ, in the gas", "The ions of La(SH)ₙ, in the gas"], "method": {"structure": "The lowest form found of the neutral, a singlet, from starts that the learned potential OrbMol-v2 proposed. It was relaxed in ωB97X-D3(BJ), in PySCF.", "cross_section": "The binary-encounter-Bethe (BEB) model of Kim and Rudd (Phys. Rev. A 50, 3954), a formula with no fitted constant, on the binding and kinetic energies of Hartree–Fock orbitals from PySCF 2.15.1. Those are in def2-TZVP. The level with the largest share (64%) of the orbital that ωB97X-D3(BJ)'s ion lacks is moved to ωB97M-V's vertical ionisation energy, as is any that lies above that, and the others keep Hartree–Fock's energies, which are often too deep. The rates depend strongly on those levels, so they're rougher than the peak. It's the total over all the ions that a collision gives, but leaves out excitation followed by autoionisation. Orbitals of like energies are listed together. Atoms beyond Ne have that basis uncontracted, and SBKJC core potentials, after Huo and Kim (Chem. Phys. Lett. 319, 576). Ionisation from those cores is left out.", "on_G₀W₀'s_levels": "The same sum, on ωB97X-D3(BJ)'s orbitals in that basis, with their binding energies from PySCF's G₀W₀ (density-fitted, by analytic continuation), and with no level moved. Each estimates a band of the photoelectron spectrum, without spin–orbit coupling, though beyond about 20 eV a real band often breaks up into satellites. Levels that DFT puts deeper than 40 eV only keep DFT's energies, and are marked so. A level's make-up is Löwdin's, in the free atoms' orbitals.", "dipole_and_polarisability": "ωB97M-V without its VV10 term, in PySCF, with all electrons in x2c-TZVPPall and diffuse functions. The polarisability is the electronic part alone, from the dipole in small static fields."}, "checks_against_measurements": ["On 1 measured peak cross section of a transition metal's compound, BEB on Hartree–Fock's levels is off by 0.30 Å² (2.0%), but that is too few to judge. BEB on G₀W₀'s levels is off by 9.7%.", "The rates, and the cross sections away from the peak, aren't checked.", "On 23 measured first photoelectron bands of transition metals' compounds (mostly closed shells), G₀W₀ is off by a mean of 0.25 eV (2.6%) and at most 0.7 eV, which passes the limit of 5% that was set beforehand. Their deeper levels aren't checked.", "On 16 measured polarisabilities (of hydrides, halides, three metallocenes and OsO4), ωB97M-V is off by a mean of 0.31 Å³ (3.6%), which passes the limit of 6% that was set beforehand, as do its trends. It had no case like this one, so this counts as unchecked."], "vertical_ionisation_energy_eV": {"ωB97M-V": 9.54, "PBE0-D3(BJ)": 8.93, "r²SCAN-D4": 8.67, "B2GP-PLYP-D3(BJ)": 9.21, "CCSD(T)": 9.47}, "Hartree–Fock_orbitals_[binding_eV,kinetic_eV,electrons]": [[9.9, 16.8, 2, "moved to the ionisation energy"], [10.2, 16.4, 4], [10.4, 20.4, 4], [11.1, 18.5, 2], [14.4, 18.0, 6], [24.6, 15.2, 4], [25.3, 12.0, 2], [29.0, 24.4, 2], [29.6, 20.8, 4], [49.8, 17.0, 2]], "BEB_cross_section_Å²": {"10 eV": 0.094, "12 eV": 1.77, "15 eV": 4.72, "20 eV": 9.1, "30 eV": 13.9, "50 eV": 17.2, "70 eV": 17.3, "100 eV": 16.1, "200 eV": 12.0, "500 eV": 6.72, "1000 eV": 3.99}, "its_peak": {"eV": 60, "Å²": 17.4}, "BEB_rate_coefficient_for_Maxwellian_electrons_m³_per_s": {"kT = 2 eV": {"value": 8.1e-16, "with_the_methods'_highest_and_lowest_ionisation_energies": [8.1e-16, 9.8e-16]}, "kT = 3 eV": {"value": 5.9e-15, "with_the_methods'_highest_and_lowest_ionisation_energies": [5.9e-15, 6.7e-15]}, "kT = 5 eV": {"value": 3.4e-14, "with_the_methods'_highest_and_lowest_ionisation_energies": [3.4e-14, 3.6e-14]}, "kT = 10 eV": {"value": 1.5e-13, "with_the_methods'_highest_and_lowest_ionisation_energies": [1.5e-13, 1.6e-13]}}, "on_G₀W₀'s_levels": {"G₀W₀_levels_[binding_eV,kinetic_eV,electrons,make-up]": [[9.5, 17.1, 2, "98% S 3p"], [9.8, 16.7, 4, "85% S 3p"], [9.8, 20.6, 4, "86% S 3p"], [10.4, 18.6, 2, "86% S 3p"], [13.6, 18.1, 6, "57% S 3p, 24% H 1s"], [21.1, 14.5, 4, "66% S 3s"], [21.6, 12.1, 2, "69% S 3s"], [26.6, 21.8, 4, "89% La 5p"], [26.7, 24.5, 2, "100% La 5p"], [44.9, 17.3, 2, "98% La 5s", "DFT's"]], "BEB_cross_section_Å²": {"10 eV": 0.227, "12 eV": 2.41, "15 eV": 5.76, "20 eV": 10.4, "30 eV": 15.8, "50 eV": 19.2, "70 eV": 19.2, "100 eV": 17.7, "200 eV": 13.1, "500 eV": 7.27, "1000 eV": 4.31}, "its_peak": {"eV": 58, "Å²": 19.4}, "BEB_rate_coefficient_for_Maxwellian_electrons_m³_per_s": {"kT = 2 eV": 1e-15, "kT = 3 eV": 7.3e-15, "kT = 5 eV": 4e-14, "kT = 10 eV": 1.7e-13}, "agreement": "Its first level, at 9.50 eV, is within 1% of ωB97M-V's vertical ionisation energy. Its peak is 11% above that on Hartree–Fock's levels, and its rate at kT = 3 eV is 23% above theirs."}, "in_ωB97M-V": {"dipole_moment_D": 0.05, "mean_polarisability_Å³": 17.8}, "atoms_in_ωB97X-D3(BJ)_Å": "La 0.000 0.000 0.000; S 1.183 2.319 0.657; H 2.307 1.679 1.020; S 1.349 -2.309 0.248; H 0.287 -3.008 -0.185; S -2.524 -0.004 -0.918; H -2.601 1.331 -0.792", "run_times": ["ωB97X-D3(BJ) relaxations of a neutral species, with its vibrations, and its single points in four functionals and with spin–orbit coupling, and its ions at that structure, its Hartree–Fock orbitals and its dipole in small fields, in PySCF (7 atoms): 430 s on 8 vCPUs (Intel Xeon).", "ωB97X-D3(BJ) single points of a neutral and its cation, with the neutral's Hartree–Fock orbitals and G0W0 levels, in PySCF (7 atoms): 88 s on 4 vCPUs (AMD EPYC)."]}